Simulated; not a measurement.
{"formula": "La2Pd3AuSn2", "space_group": "P3m1", "property": "Bader charges", "method": {"name": "r²SCAN, with Bader's analysis of the density", "program": "our DFT code", "known_error": "In our tests on over 100 crystals, our DFT code's and VASP's mean charges of an element differed by 0.01 e in the median, and by about 0.3 e at most, in perchlorates, where our DFT code's match a calculation with all the electrons."}, "notes": ["A Bader charge is not an oxidation state: in a salt it's usually smaller, and in an alloy it also counts how the atoms share the space.", "Our own script averages the atoms' charges, and gives any maximum of the density on a bond between two like atoms of a non-metal or metalloid to those atoms.", "Electrons between the atoms, as in an electride, count as an atom's unless the density has a maximum there.", "The values leave out spin–orbit coupling."], "values": {"mean_charges_e": {"La": 1.61, "Pd": -0.78, "Au": -1.01, "Sn": 0.07}, "mean_basin_volumes_Å3": {"La": 21.4, "Pd": 21.4, "Au": 25.6, "Sn": 24.1}}, "structure": {"cell": {"a": 4.704, "c": 9.442}, "sites": [["La", "1a", 0, 0, 0], ["La", "1b", "1/3", "2/3", 0.4977], ["Pd", "1a", 0, 0, 0.3142], ["Pd", "1a", 0, 0, 0.6719], ["Pd", "1b", "1/3", "2/3", 0.1729], ["Au", "1b", "1/3", "2/3", 0.843], ["Sn", "1c", "2/3", "1/3", 0.255], ["Sn", "1c", "2/3", "1/3", 0.7223]], "relaxed_in": "r²SCAN", "starting_structure": "a calculated one from the Open Quantum Materials Database"}, "ground_state": {"method": "r²SCAN", "program": "our DFT code", "energy_above_hull_meV_per_atom": 44, "magnetic_order": "none"}, "run_times": {"this_property": ["Our DFT code, r²SCAN single point with Bader charges (8 atoms, 576 k-points): 41 s on 4 vCPUs (AMD EPYC)."]}}